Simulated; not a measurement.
{"formula": "CaBi2O6", "space_group": "P-31m", "property": "Raman spectrum", "method": {"name": "harmonic modes at Γ, from force constants, Born charges and Raman tensors by perturbation theory in r²SCAN, with Placzek's formula for a powder's areas at 532 nm and 300 K, off resonance", "program": "The DFT code, with our own scripts for the modes, their symmetries and their areas", "known_error": "In our tests on 40 insulators, half of 110 measured Raman lines were met within 1.4%, and nine in ten within 7%; the line of largest area was the one that is measured strongest in 8 of 10 crystals (whose spectra we took from memory), and no efficiency was set against a measured one."}, "notes": ["Strongest means of largest area. Widths aren't calculated, and a narrow line may stand taller.", "Only a few kinds of bond are examined in naming a mode's motion, so it may also stretch others.", "The vibrations are calculated without spin–orbit coupling, which can shift them with such heavy atoms.", "The remaining notes are on the crystal's structure and ground state.", "The gap in r²SCAN is typically 20 to 30% too narrow, by our tests."], "caution": "Some of these results are doubtful; see the notes after them.", "values": {"lines_allowed_by_symmetry": 6, "strongest_line_cm-1": 578, "strongest_line_percent_of_area": 85, "strongest_line_efficiency_1e-9_per_cm_per_sr": 1200, "total_efficiency_1e-9_per_cm_per_sr": 1400, "lines": [{"frequency_cm-1": 192, "symmetry": "Eg", "area_percent_of_strongest": 2, "kinetic_energy_and_motion": "O 58%, Bi 42%"}, {"frequency_cm-1": 227, "symmetry": "Eg", "area_percent_of_strongest": 7, "kinetic_energy_and_motion": "Bi 56%, O 44%"}, {"frequency_cm-1": 297, "symmetry": "A1g", "area_percent_of_strongest": 4, "kinetic_energy_and_motion": "O 100%"}, {"frequency_cm-1": 438, "symmetry": "Eg", "area_percent_of_strongest": 1, "kinetic_energy_and_motion": "O 100%; stretches Bi–O"}, {"frequency_cm-1": 566, "symmetry": "Eg", "area_percent_of_strongest": 4, "kinetic_energy_and_motion": "O 97%; stretches Bi–O"}, {"frequency_cm-1": 578, "symmetry": "A1g", "area_percent_of_strongest": 100, "kinetic_energy_and_motion": "O 100%; stretches Bi–O"}], "optical_modes_by_where_symmetry_allows_them": {"Raman": "2A1g + 4Eg", "infrared": "3A2u + 4Eu", "neither Raman nor infrared": "A1u + 2A2g"}, "mean_electronic_permittivity": 4.28}, "structure": {"cell": {"a": 5.534, "c": 5}, "sites": [["Ca", "1a", 0, 0, 0], ["Bi", "2d", "1/3", "2/3", 0.5], ["O", "6k", 0.36, 0, 0.2713]], "relaxed_in": "r²SCAN", "starting_structure": "a calculated one from the Open Quantum Materials Database"}, "ground_state": {"method": "r²SCAN", "program": "dft", "energy_above_hull_meV_per_atom": 28, "magnetic_order": "none"}, "notes_on_the_results": {"notes": ["In the vibration at 578 cm⁻¹, with the largest move of an atom taken as 0.1 Å, the first-order changes of length include +0.07 Å for Bi–O (2.11 Å long) and −0.09 Å for Ca–O (2.41 Å long).", "With a least direct gap of only 1.85 eV in r²SCAN, the Raman strengths are rough, and in our test a gap of 1.2 eV gave ZnO the wrong strongest line. They grow fast as a gap narrows, so any error in the gap shows in them, and a laser of 2.33 eV that is near the real gap, or above it, gives other strengths, by resonance.", "A separate calculation of its harmonic spectrum, by frozen waves, found no imaginary mode at its own wavevectors.", "The remaining notes are on the crystal's structure and ground state.", "Learned potentials relaxed some other structures of this formula and put them higher, and DFT didn't calculate them, so one may still be lower."]}, "run_times": {"this_property": ["r²SCAN DFPT Γ-point phonons, permittivity and Born charges with their ground state (9 atoms, 150 k-points, further k-points of its own for the field's response): 21 s on 16 vCPUs (AMD EPYC).", "r²SCAN DFPT Raman tensors and χ⁽²⁾ with their ground state (9 atoms, 80 k-points, further k-points of its own for the field's response): 36 s on 16 vCPUs (AMD EPYC).", "Together these used 15 vCPU-minutes."]}}